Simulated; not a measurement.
{"formula": "Mg2Pd3Cu3", "space_group": "Pmmm", "property": "Bader charges", "method": {"name": "r²SCAN, with Bader's analysis of the density", "program": "our DFT code", "known_error": "In our tests on over 100 crystals, our DFT code's and VASP's mean charges of an element differed by 0.01 e in the median, and by about 0.3 e at most, in perchlorates, where our DFT code's match a calculation with all the electrons."}, "notes": ["Sites are numbered by element in the order of the structure's list, and are given only where an element's atoms differ by 0.05 e or more.", "A Bader charge is not an oxidation state: in a salt it's usually smaller, and in an alloy it also counts how the atoms share the space.", "Our own script averages the atoms' charges, and gives any maximum of the density on a bond between two like atoms of a non-metal or metalloid to those atoms.", "Electrons between the atoms, as in an electride, count as an atom's unless the density has a maximum there."], "values": {"mean_charges_e": {"Mg": 1.6, "Pd": -0.87, "Cu": -0.2}, "charges_of_unlike_sites_e": {"Pd1": -0.81, "Pd2": -0.98, "Pd3": -0.81, "Cu1": -0.31, "Cu2": -0.14}, "mean_basin_volumes_Å3": {"Mg": 5.2, "Pd": 19.5, "Cu": 14.2}}, "structure": {"cell": {"a": 3.899, "b": 4.002, "c": 7.146}, "sites": [["Mg", "2q", 0, 0, 0.2477], ["Pd", "1b", 0.5, 0, 0], ["Pd", "1d", 0.5, 0, 0.5], ["Pd", "1e", 0, 0.5, 0], ["Cu", "1g", 0, 0.5, 0.5], ["Cu", "2t", 0.5, 0.5, 0.2553]], "relaxed_in": "r²SCAN", "starting_structure": "a calculated one from the Alexandria database"}, "ground_state": {"method": "r²SCAN", "program": "our DFT code", "energy_above_hull_meV_per_atom": 43, "magnetic_order": "none"}, "run_times": {"this_property": ["Our DFT code, r²SCAN single point with Bader charges (8 atoms, 810 k-points): 38 s on 4 vCPUs (AMD EPYC)."]}}